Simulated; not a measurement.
{"formula": "BaBr2F8", "space_group": "I-4", "property": "second-order optical susceptibility", "method": {"name": "r²SCAN perturbation theory to third order, for the electrons at low frequency with the ions held", "program": "The DFT code, with our own scripts for the figures over directions", "known_error": "In our tests on 17 crystals with gaps over 1.5 eV in r²SCAN, a main entry was typically 15% from the one measured with infrared light and at worst 3 times it, in NaNO₂, and small entries were far rougher."}, "notes": ["The response has local fields but no excitons, and keeps r²SCAN's own gap, which is about 3.9 eV on its k-mesh, though a mesh can miss the band edges.", "d is half of χ⁽²⁾, in Voigt's notation with x, y and z along a, b and c. Symmetry, and Kleinman's at low frequency, gives the entries that aren't listed, and all change sign in the inverted crystal.", "A powder's d is Kurtz and Perry's root mean square over orientations, which ignores phase matching. The largest d is a size, without its sign.", "Miller's ratio is the powder's d over the cube of the mean linear susceptibility.", "The remaining notes are on the crystal's structure and ground state.", "The gap of a halide in r²SCAN is typically 25 to 35% too narrow, by our tests."], "values": {"powder_d_pm_per_V": 0.54, "largest_d_with_pump_and_harmonic_polarised_alike_pm_per_V": 0.74, "light_polarised_for_that_d": "at θ = 55° from z and φ = 20° from x", "d_pm_per_V": {"d31": -0.49, "d14": -0.4}, "refractive_indices_for_light_polarised": {"across c": 1.624, "along c": 1.518}, "miller_ratio_pm_per_V": 0.152}, "structure": {"cell": {"a": 9.672, "c": 8.022}, "sites": [["Ba", "2a", 0, 0, 0], ["Ba", "2c", 0, 0.5, 0.25], ["Br", "8g", 0.1576, 0.2233, 0.6348], ["F", "8g", 0.0161, 0.8207, 0.7309], ["F", "8g", 0.0592, 0.775, 0.2519], ["F", "8g", 0.0848, 0.382, 0.5318], ["F", "8g", 0.1601, 0.2456, 0.0435]], "relaxed_in": "r²SCAN", "starting_structure": "a calculated one from the Materials Project"}, "ground_state": {"method": "r²SCAN", "program": "dft", "energy_above_hull_meV_per_atom": 0, "magnetic_order": "none"}, "run_times": {"this_property": ["r²SCAN DFPT Raman tensors and χ⁽²⁾ with their ground state (22 atoms, 2×2×2 k-mesh, 3×3×3 k-mesh for the density and further k-points of its own for the field's response): 48 s on 16 vCPUs (AMD EPYC)."]}}